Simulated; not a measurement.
{"reaction": "[Pd(C₂O₄)(H₂O)₂] + C₂O₄²⁻ ⇌ [Pd(C₂O₄)₂]²⁻ + 2 H₂O", "what": "Binding of C₂O₄²⁻, to give Pd(II) with 2 × oxalate, at a net charge of −2", "ligand": {"name": "oxalate", "as_a_neutral_molecule": "C₂H₂O₄", "SMILES_without_its_movable_protons,_and_with_its_donors_numbered": "[O-:1]C(=[O:2])C([O-:3])=[O:4]"}, "about": "An equilibrium in water at 25 °C and infinite dilution, of the sort that decides what wet etches, cleans and polishes dissolve and keep in solution. A complex here has one central atom, and is given in its lowest form found, with whatever number of bound waters that has. Ions and ligands are crossed to fill series, so many of these species would really precipitate, polymerise or react further, or form too slowly to be seen, and none of that is considered.", "series": ["Binding of C₂O₄²⁻, to give M(II) with 2 × oxalate, at a net charge of −2", "Binding of L, with a charge of −2, to give Pd(II) with 2 × L, at a net charge of −2", "Binding of C₂O₄²⁻, to give Pd(II) with n × oxalate, at a net charge of +2 − 2n"], "method": {"solvent": "There are two models of the water, both inside a continuum. The fuller one gives each solute 12 explicit outer waters, beyond any that are bound to its centre. The other has no outer waters. The continuum has no hydrogen bonds, and hydrates small or highly charged ions too weakly, so without outer waters a reaction that neutralises charge is often too favourable by many powers of ten.", "structures": "The learned potential OrbMol-v2, with a cheap continuum and corrections from DFT, searched the number of bound waters, the donors, the protons' places, the shape and the conformation. The lowest forms were then relaxed in B3LYP-D4 by PySCF, in C-PCM water with SMD's radii, with def2-SVP on H to F, def2-TZVP on heavier atoms (less the main groups' f functions), and diffuse functions on N, chalcogens and halogens. They were ranked by their free energy in ωB97M-V, the main method, less 8 kJ/mol for each bound water, which is our estimate of its gain from outer waters. The lowest was given outer waters, as were any close second and any likely form with one or two more bound waters, which may last only among outer ones. The lowest of those was then taken, by that method and the potential's vibrations, or by DFT's own where those were in doubt. It's used in every method. The model with no outer waters uses the form from which that cluster was begun, which needn't be its own lowest. Except under its clusters, a species is described below as it is with no outer waters.", "outer_waters": "The learned potential searched about 250 arrangements of the outer waters on that form, and B3LYP-D4 relaxed the whole of the likeliest cluster in which the solute keeps its protons and ligands. Its vibrations are from one-sided differences of DFT's forces, less the potential's estimate of their anharmonic error. A solute X has the chemical potential of X(H₂O)₁₂, less that of (H₂O)₁₂ at a twelfth of the liquid's concentration. One minimum so stands for the liquid's many arrangements. Bound waters may come off as it relaxes, which leaves more than 12 outer ones, and those further ones are subtracted at water's own chemical potential. The solute's conformation isn't searched again among the waters, so it may keep an inner hydrogen bond that they would really open. A free ligand, or an ion with only water's ligands, usually has the mean of two or three independent searches. Any CCSD(T) value with outer waters is ωB97M-V's, plus what CCSD(T) changes in the reaction without them, in which each proton is for this counted as H₃O⁺ less H₂O. There is none if a species has another form among the waters.", "free_energies": "All methods share the terms for nuclear motion: a rigid rotor with B3LYP-D4's unscaled harmonic vibrations, from differences of its forces, with Grimme's free-rotor entropy for modes under about 100 cm⁻¹. Small imaginary wavenumbers, which waters' nearly free turns often give, count as real. The terms include the spin's multiplicity and the symmetry number, which for a complex and its clusters is that of its donors on the nearest ideal polyhedron, halved if it's chiral and its ligand isn't. A linear complex has the whole molecule's, if that is larger. Other forms, conformers and orbital degeneracy aren't counted. Solutes are at 1 mol/L, and water is the pure liquid.", "stand_ins": "So it searched again, with a closed-shell element standing in for the centre, for the forms and outer waters of [Pd(C₂O₄)₂]²⁻. DFT relaxed both results with the real element, and the second was taken if it was clearly lower or a new form.", "energies": "Final energies are single points by PySCF, in the def2-TZVPD basis with density fitting, in SMD's continuum of water at 25 °C, with SMD18's radii for Br and I and at least 2 Å for each metal. Elements past Kr have def2's scalar-relativistic core potentials, and there is no other relativity, no spin–orbit coupling and no counterpoise correction. The second continuum is C-PCM, with 1.2 times the van der Waals radii (1.32 Å for H, and at least 2.4 Å for metals) and no surface tensions. The values in a vacuum are on the same structures. There most ions with two or more negative charges don't bind their last electrons, which only the basis holds in. CCSD(T) is a composite estimate of its basis limit in a vacuum, with ωB97M-V's solvation energy added: Hartree–Fock in quadruple zeta, MP2's correlation extrapolated from triple and quadruple zeta (both by PySCF), and Psi4's DLPNO-CCSD(T) less its local MP2 in triple zeta, with its normal cut-offs, but for a tight one on pairs and looser ones on triples. The bases are jun-cc-pV(n+d)Z for H, B to F and Al to Cl, cc-pwCVnZ for the d block, and aug-cc-pwCVnZ less its highest diffuse shell for the heavier p block, with core potentials from Cu on. The d block's outer cores and the heavier p block's d shells are correlated, and other cores are frozen. On 14 small reactions of ours, the local approximation was 0.014 eV (0.6% of their mean size) from canonical CCSD(T) on average, and at most 0.04 eV (3%), and bound every complex a little too weakly.", "water": "With outer waters, a water molecule's chemical potential is the step from (H₂O)₁₂ to (H₂O)₁₃, by the means of about 16 searches of each. Without them, it's that of one molecule in the continuum, at 55.34 mol/L.", "properties": "Charges, spins and Wiberg's bond orders are of ωB97M-V's orbitals in SMD, in intrinsic atomic orbitals that are built on the free atoms' Hartree–Fock orbitals. The frontier levels are that calculation's too, where the lowest empty one is often a diffuse state, and the dipole is about the centre of mass.", "tests": "Of 464 species that were searched again with twice the starts, 13 came out over 14 kJ/mol lower with outer waters, which is 2.5 powers of ten in a constant, and 13 as much higher. The largest fall was 25 kJ/mol. Of 925 searches of outer waters on ions that had several, 1 ended over 25 kJ/mol above their middle one, or the lower of two. Such a stray is left out, but wouldn't be noticed in a complex with a ligand, which nearly always has only one. In 189 reactions with no outer waters, ωB97M-V/def2-QZVPPD was 2.9 kJ/mol from the main method on average (4.2% of their free energies' mean size). In 189 reactions with no outer waters, ωB97M-V by Psi4 was 0.9 kJ/mol from the main method on average (1.3% of their free energies' mean size).", "runs": "The runs below include those on rival forms, whose warnings needn't apply to the forms that are used."}, "results": [{"model": "with 12 outer waters", "equation": "[Pd(C₂O₄)(H₂O)₂] + C₂O₄²⁻ ⇌ [Pd(C₂O₄)₂]²⁻ + 2 H₂O", "known_error": "Against 553 binding constants that were measured, or follow from measured constants, ωB97M-V's values with 12 outer waters were 2.5 powers of ten off on average (50% of their mean size), with a mean error of +1.8. The other methods' average misses were: PBE0-D3(BJ) 3.3, r²SCAN-D4 2.9, CCSD(T) 2.5 (on 131). Between like-charged cases that differ only in the ion or the ligand, the 2741 changes were off by 67% of their measured mean size, and 92% of the 1754 of a power of ten or more had the right sign. Within one oxidation state, the 2708 changes were off by 67% of their measured mean size, and 92% of the 1736 of a power of ten or more had the right sign. The check of ωB97M-V, whose marks were 2 powers of ten, 50% and 85%, was missed. For the 172 with a ligand that we class, like this one, as binding by two donors, the mean error was +2.3, with a standard deviation of 1.8. For the 9 with this case's charges, the mean error was +1.2, with a standard deviation of 2.5. For the 11 with this ion, the mean error was +0.3, with a standard deviation of 1.9. For the 9 with this ligand, the mean error was +1.9, with a standard deviation of 1.5.", "scatter": "Independent searches of one solute's outer waters scatter by about 6 kJ/mol, which here is a standard deviation of about 1.5 in the value.", "log₁₀ K of binding": {"ωB97M-V": 4.8, "PBE0-D3(BJ)": 4.9, "r²SCAN-D4": 4.4, "CCSD(T)": 5.2}, "agreement": "The 4 methods agree in sign, and span 0.8, or 17% of ωB97M-V's value. They share the structures and the model of the water, whose errors aren't in that spread."}, {"model": "with no outer waters", "equation": "[Pd(C₂O₄)(H₂O)₂] + C₂O₄²⁻ ⇌ [Pd(C₂O₄)₂]²⁻ + 2 H₂O", "known_error": "Against 553 binding constants that were measured, or follow from measured constants, ωB97M-V's values with no outer waters were 9.3 powers of ten off on average (185% of their mean size), with a mean error of +9.3. The other methods' average misses were: PBE0-D3(BJ) 10.0, r²SCAN-D4 10.1, LC-ωPBE-D3(BJ) 10.4, CCSD(T) 9.1 (on 188). Between like-charged cases that differ only in the ion or the ligand, the 2741 changes were off by 121% of their measured mean size, and 93% of the 1754 of a power of ten or more had the right sign. Within one oxidation state, the 2708 changes were off by 120% of their measured mean size, and 93% of the 1736 of a power of ten or more had the right sign. The check of ωB97M-V, whose marks were 2 powers of ten, 50% and 85%, was missed. For the 172 with a ligand that we class, like this one, as binding by two donors, the mean error was +9.8, with a standard deviation of 4.6. For the 9 with this case's charges, the mean error was +9.2, with a standard deviation of 4.6. For the 11 with this ion, the mean error was +6.0, with a standard deviation of 3.2. For the 9 with this ligand, the mean error was +8.8, with a standard deviation of 1.9.", "log₁₀ K of binding": {"ωB97M-V": 16.0, "PBE0-D3(BJ)": 16.5, "r²SCAN-D4": 17.7, "LC-ωPBE-D3(BJ)": 16.4, "CCSD(T)": 16.4}, "agreement": "The 5 methods agree in sign, and span 1.7, or 11% of ωB97M-V's value. They share the structures and the model of the water, whose errors aren't in that spread.", "in_another_continuum": {"ωB97M-V in C-PCM": 22.7}}], "free_energy's_parts_kJ_per_mol": {"ωB97M-V energy in a vacuum": -456.7, "ωB97M-V SMD solvation": 372.3, "B3LYP-D4 nuclear motion, with spin and symmetry": -6.7, "total with no outer waters": -91.1, "ωB97M-V change to the model with outer waters": 63.9, "total with 12 outer waters": -27.2}, "species": [{"species": "[Pd(C₂O₄)(H₂O)₂]", "spin": "singlet", "spins_tried": ["singlet"], "coordination_number": 4, "shape": "square planar", "opposite_each_other": ["H₂O and carboxyl O of C₂O₄", "H₂O and carboxyl O of C₂O₄"], "bonds_to_the_centre": [{"donor": "carboxyl O of C₂O₄", "B3LYP-D4_lengths_Å": [1.991, 1.991], "ωB97M-V_bond_orders": [0.42, 0.42]}, {"donor": "H₂O", "B3LYP-D4_lengths_Å": [2.082, 2.082], "ωB97M-V_bond_orders": [0.26, 0.26]}], "ωB97M-V_charges_e": {"Pd": 1.02, "C₂O₄": -1.38, "H₂O, on average": 0.18}, "most_positive_proton": {"on": "O", "ωB97M-V_charge_e": 0.449, "B3LYP-D4_bond_length_Å": 0.974}, "ωB97M-V_levels_eV": {"highest filled": -10.034, "lowest empty": -0.332}, "ωB97M-V_dipole_D": 20.78, "ωB97M-V_SMD_solvation_energy_kJ_per_mol": -192.0, "CCSD_T1_diagnostic": 0.0225, "B3LYP-D4_zero_point_energy_kJ_per_mol": 202.8, "symmetry_number": 2, "searched": {"relaxations by the learned potential": 660, "constitutions ranked by DFT": 34, "forms that DFT began to relax": 11}, "its_clusters_with_outer_waters": [{"hydrogen_bonds_given_to_the_outer_waters": 4, "hydrogen_bonds_taken_from_them": 5, "ωB97M-V_charge_on_them_e": 0.2, "B3LYP-D4_bonds_to_the_centre_Å": {"carboxyl O of C₂O₄": [1.984, 2.029], "H₂O": [2.054, 2.063]}, "ωB97M-V_chemical_potential_less_that_with_no_outer_waters_kJ_per_mol": -11.8}]}, {"species": "C₂O₄²⁻", "spin": "singlet", "ωB97M-V_most_negative_donor's_charge_e": -0.78, "ωB97M-V_levels_eV": {"highest filled": -8.676, "lowest empty": 1.176}, "ωB97M-V_dipole_D": 0.0, "ωB97M-V_SMD_solvation_energy_kJ_per_mol": -932.7, "CCSD_T1_diagnostic": 0.0196, "B3LYP-D4_zero_point_energy_kJ_per_mol": 61.3, "symmetry_number": 4, "searched": {"relaxations by the learned potential": 176, "constitutions ranked by DFT": 1, "forms that DFT began to relax": 2}, "its_clusters_with_outer_waters": [{"hydrogen_bonds_given_to_the_outer_waters": 0, "hydrogen_bonds_taken_from_them": 8, "ωB97M-V_charge_on_them_e": -0.58, "ωB97M-V_chemical_potential_less_that_with_no_outer_waters_kJ_per_mol": -24.8}, {"hydrogen_bonds_given_to_the_outer_waters": 0, "hydrogen_bonds_taken_from_them": 8, "ωB97M-V_charge_on_them_e": -0.53, "ωB97M-V_chemical_potential_less_that_with_no_outer_waters_kJ_per_mol": -19.6}, {"hydrogen_bonds_given_to_the_outer_waters": 0, "hydrogen_bonds_taken_from_them": 8, "ωB97M-V_charge_on_them_e": -0.59, "ωB97M-V_chemical_potential_less_that_with_no_outer_waters_kJ_per_mol": -25.5}]}, {"species": "[Pd(C₂O₄)₂]²⁻", "spin": "singlet", "spins_tried": ["singlet"], "coordination_number": 4, "shape": "square planar", "bonds_to_the_centre": [{"donor": "carboxyl O of C₂O₄", "B3LYP-D4_lengths_Å": [2.024, 2.024, 2.024, 2.024], "ωB97M-V_bond_orders": [0.34, 0.34, 0.34, 0.34]}], "ωB97M-V_charges_e": {"Pd": 0.97, "C₂O₄, on average": -1.49}, "ωB97M-V_levels_eV": {"highest filled": -9.502, "lowest empty": 0.309}, "ωB97M-V_dipole_D": 0.0, "ωB97M-V_SMD_solvation_energy_kJ_per_mol": -690.8, "CCSD_T1_diagnostic": 0.0211, "B3LYP-D4_zero_point_energy_kJ_per_mol": 139.4, "symmetry_number": 4, "searched": {"relaxations by the learned potential": 616, "constitutions ranked by DFT": 37, "forms that DFT began to relax": 9}, "B3LYP-D4_harmonic_wavenumbers_cm⁻¹": "43 59 88 106 112 196 219 234 316 336 348 350 396 479 480 543 546 583 609 782 805 851 851 903 905 1287 1296 1400 1421 1682 1685 1692 1711", "B3LYP-D4_atoms_Å": "Pd 0.000 0.000 0.000; O 1.922 0.384 0.509; C 2.155 1.625 0.778; O 3.249 2.072 1.112; C 0.921 2.573 0.649; O -0.179 1.994 0.300; O 1.036 3.775 0.874; O 0.179 -1.994 -0.298; C -0.922 -2.573 -0.648; O -1.036 -3.775 -0.873; C -2.156 -1.625 -0.777; O -1.921 -0.383 -0.510; O -3.249 -2.072 -1.111", "its_clusters_with_outer_waters": [{"hydrogen_bonds_given_to_the_outer_waters": 0, "hydrogen_bonds_taken_from_them": 9, "ωB97M-V_charge_on_them_e": -0.47, "B3LYP-D4_bonds_to_the_centre_Å": {"carboxyl O of C₂O₄": [2.018, 2.019, 2.022, 2.029]}, "ωB97M-V_chemical_potential_less_that_with_no_outer_waters_kJ_per_mol": 10.7}], "the_first_cluster's_B3LYP-D4_atoms_Å": "Pd 0.000 0.000 0.000; O 1.794 0.597 0.735; C 1.777 1.768 1.267; O 2.760 2.323 1.759; C 0.393 2.482 1.257; O -0.563 1.797 0.726; O 0.274 3.609 1.728; O 0.540 -1.809 -0.725; C -0.413 -2.454 -1.311; O -0.294 -3.558 -1.836; C -1.787 -1.723 -1.318; O -1.788 -0.559 -0.754; O -2.770 -2.248 -1.831; O 5.779 4.935 1.715; H 4.859 5.001 2.071; H 5.783 5.496 0.925; O -4.903 1.529 -0.704; H -5.606 2.148 -0.953; H -4.179 1.656 -1.377; O 5.519 2.196 1.057; H 4.573 2.085 1.276; H 5.688 3.145 1.248; O -2.159 4.757 0.872; H -2.738 3.991 1.094; H -1.295 4.479 1.246; O 3.235 4.857 2.766; H 2.918 3.994 2.415; H 2.599 5.510 2.436; O -5.342 -1.226 -1.121; H -5.233 -0.263 -0.963; H -4.449 -1.534 -1.380; O -3.292 2.273 1.453; H -3.890 1.998 0.722; H -2.399 1.982 1.180; O 2.173 -4.894 -1.959; H 2.630 -4.604 -2.763; H 1.312 -4.416 -1.973; O -1.484 4.015 -1.698; H -1.760 4.338 -0.803; H -1.769 4.706 -2.315; O 4.189 -0.964 0.513; H 3.423 -0.364 0.606; H 3.775 -1.849 0.414; O -2.748 1.647 -2.310; H -2.259 2.472 -2.072; H -2.311 0.925 -1.818; O 2.673 -3.317 0.318; H 1.901 -2.767 0.066; H 2.727 -3.944 -0.435"}], "run_times": ["a search by a learned potential (OrbMol-v2, with a cheap continuum), with single points by B3LYP-D4 in C-PCM water in PySCF (19 atoms): 140 s on 16 vCPUs (Intel Xeon).", "relaxation of the likeliest forms by B3LYP-D4 in C-PCM water, in PySCF, 4 runs (16 to 19 atoms): 287 to 660 s each on 8 vCPUs (AMD EPYC, Intel Xeon).", "a search by a learned potential (OrbMol-v2, with a cheap continuum), with single points and forces by B3LYP-D4 in C-PCM water in PySCF, 3 runs (16 to 19 atoms): 161 to 511 s each on 16 vCPUs (AMD EPYC).", "a search by a learned potential (OrbMol-v2, with a cheap continuum), with single points by B3LYP-D4 in C-PCM water in PySCF, 2 runs (3 to 6 atoms): 18 to 52 s each on 8 vCPUs (AMD EPYC).", "relaxation of the likeliest forms by B3LYP-D4 in C-PCM water, in PySCF, 2 runs (3 to 6 atoms): 17 to 27 s each on 4 vCPUs (AMD EPYC).", "vibrations by B3LYP-D4 in C-PCM water, in PySCF, 2 runs (3 to 6 atoms): 5 to 36 s each on 4 vCPUs (AMD EPYC).", "def2-TZVPD single points in PySCF, in four functionals in SMD water, and in ωB97M-V also in C-PCM and a vacuum, 6 runs (3 to 13 atoms): 11 to 630 s each on 4 vCPUs (AMD EPYC).", "vibrations by B3LYP-D4 in C-PCM water, in PySCF, 2 runs (13 atoms): 191 to 295 s each on 16 vCPUs (AMD EPYC, Intel Xeon).", "a search of outer waters by a learned potential (OrbMol-v2, with a cheap continuum), 5 runs (42 to 49 atoms): 415 to 945 s each on 32 vCPUs (AMD EPYC, Intel Xeon).", "relaxation with outer waters by B3LYP-D4 in C-PCM water, in PySCF, 6 runs (42 to 49 atoms): 591 to 2,362 s each on 16 vCPUs (AMD EPYC, Intel Xeon).", "vibrations with outer waters by B3LYP-D4 in C-PCM water, in PySCF, 7 runs (42 to 49 atoms): 1,340 to 2,182 s each on 32 vCPUs (AMD EPYC, Intel Xeon).", "def2-TZVPD single points in PySCF, in three functionals in SMD water, 4 runs (42 to 49 atoms): 539 to 1,421 s each on 16 vCPUs (AMD EPYC).", "a search by a learned potential (OrbMol-v2, with a cheap continuum and a closed-shell stand-in for the centre), with single points and forces by B3LYP-D4 in C-PCM water in PySCF (19 atoms): 897 s on 16 vCPUs (AMD EPYC).", "a search of outer waters by a learned potential (OrbMol-v2, with a cheap continuum), with a closed-shell stand-in for the centre (49 atoms): 1,031 s on 32 vCPUs (AMD EPYC).", "def2-TZVPD single points in PySCF, in three functionals in SMD water (49 atoms): 977 s on 32 vCPUs (AMD EPYC)."]}